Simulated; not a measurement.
{"formula": "K4AuBr2Cl", "space_group": "P2/m", "property": "relaxed structure and formation energy", "method": {"name": "r²SCAN+rVV10", "program": "our DFT code"}, "notes": ["A learned potential took the relaxation's first steps, and DFT finished it. No distortion of lower symmetry was looked for, except any that an order of spins or orbitals brings, so the crystal may be unstable against one.", "The values with spin–orbit coupling rest on a further run, with no atom moved. All the others leave it out. In our tests on six compounds, our DFT code and VASP differed by 0.01 eV per atom on average in the coupling's effect on the formation energy.", "The hull is built from a list of measured and predicted phases of these elements, in the same method. Most of those were relaxed by a learned potential and then loosely by DFT, which in a few left the potential's cell as it was.", "In our tests the cohesive energies of 22 transition metals missed by 0.4 eV per atom on average, and a compound carries its elements' errors in proportion.", "A label such as K1 counts that element's sites, in the structure's order.", "The formation energy is relative to bcc K, fcc Au, solid Br₂ and Cl₂ molecules.", "Our list of phases has no other structure of this formula, so none was compared.", "In our tests on compounds of Rh, Ir, Pd, Pt or Au with oxygen or a halogen, the gap in r²SCAN+rVV10 was typically 30 to 50% narrower than HSE06's, which may itself be too wide.", "With spin–orbit coupling a gap in r²SCAN+rVV10 is usually too narrow, so it needn't be nearer the real one than the gap without."], "structure": {"cell": {"a": 7.923, "b": 4.563, "c": 7.964, "beta": 109.3}, "sites": [["K", "2m", 0.2427, 0, 0.7407], ["K", "2n", 0.2482, 0.5, 0.257], ["Au", "1a", 0, 0, 0], ["Br", "1e", 0.5, 0.5, 0], ["Br", "1g", 0.5, 0, 0.5], ["Cl", "1f", 0, 0.5, 0.5]], "relaxed_in": "r²SCAN+rVV10", "before_relaxation": {"source": "a calculated one from the Alexandria database", "space_group": "P2/m", "cell": {"a": 8.14, "b": 4.684, "c": 8.177, "beta": 109.28}, "sites": [["K", "2m", 0.2437, 0, 0.7401], ["K", "2n", 0.2504, 0.5, 0.2581], ["Au", "1a", 0, 0, 0], ["Br", "1e", 0.5, 0.5, 0], ["Br", "1g", 0.5, 0, 0.5], ["Cl", "1f", 0, 0.5, 0.5]]}}, "values": {"formation_energy_eV_per_atom": -1.587, "energy_above_hull_meV_per_atom": 43, "cohesive_energy_eV_per_atom": 3.06, "band_gap_eV": 3.56, "gap_is_direct": true, "least_direct_gap_eV": 3.56, "density_g_per_cm3": 3.35, "volume_Å3_per_atom": 33.97, "magnetic_order": "none", "formation_energy_with_spin_orbit_eV_per_atom": -1.568, "band_gap_with_spin_orbit_eV": 3.45, "least_direct_gap_with_spin_orbit_eV": 3.45, "dimensions_of_bonding": 3, "is_polar": false, "nearest_neighbours_Å": {"K–Cl": 3.18, "K–Br": 3.22, "K–Au": 3.25}, "neighbours": {"K1": "2 Cl at 3.18 Å, 3 Br (1 at 3.23 and 2 at 3.29 Å) and 1 Au at 3.25 Å", "K2": "1 Cl at 3.18 Å, 3 Br (2 at 3.22 and 1 at 3.30 Å) and 2 Au at 3.26 Å [KClBr₃, with angles of 90, 91 and 179°]", "Au": "6 K (2 at 3.25 and 4 at 3.26 Å) [octahedron]", "Br1": "6 K (4 at 3.29 and 2 at 3.30 Å)", "Br2": "6 K (4 at 3.22 and 2 at 3.23 Å)", "Cl": "6 K at 3.18 Å"}, "lowest_mixture_of_other_formulas": [{"formula": "KBr", "space_group": "Fm-3m", "share_of_atoms": 0.5, "formation_energy_eV_per_atom": -1.979, "structure_is_from": "the Materials Project"}, {"formula": "KCl", "space_group": "Fm-3m", "share_of_atoms": 0.25, "formation_energy_eV_per_atom": -2.288, "structure_is_from": "the Materials Project"}, {"formula": "K3Au2", "space_group": "C2/c", "share_of_atoms": 0.125, "formation_energy_eV_per_atom": -0.233, "structure_is_from": "our own calculations"}, {"formula": "K2Au3", "space_group": "Immm", "share_of_atoms": 0.125, "formation_energy_eV_per_atom": -0.31, "structure_is_from": "the Materials Project"}], "energy_above_that_mixture_meV_per_atom": 43}, "notes_on_the_results": {"notes": ["No moments survive from a start with parallel spins.", "The band gap is direct, at the zone-boundary point k = (0, 0.5, 0). Here k is in the reciprocal axes of the conventional cell."], "on_the_method": {"known_error": "On compounds with a large volume per atom in our tests, it missed measured formation enthalpies by 0.06 eV per atom and volumes by 1.7% on average. Its competing phases and elements may have used any of our builds. Put on one zero, their energies agreed within 0.13 meV per atom in nine of ten, but about one magnetic run in fifty ended in another state."}}, "run_times": {"relaxation_and_ground_state": ["The learned potential PET-MAD, first guess at the structure, which DFT may not use (8 atoms): 13 s on 4 vCPUs (Intel Xeon).", "Our DFT code, r²SCAN+rVV10 single point, 3 runs (8 atoms): from 6 s (32 k-points) to 15 s (128 k-points) on 4 vCPUs (Intel Xeon), summing to 35 s.", "Our DFT code, r²SCAN+rVV10 relaxation (8 atoms, 32 k-points, 5 steps): 16 s on 4 vCPUs (Intel Xeon).", "Our DFT code, r²SCAN+rVV10 single point with band energies (8 atoms, 32 k-points, bands at 94 k-points): 7 s on 16 vCPUs (Intel Xeon).", "Our DFT code, r²SCAN+rVV10 single point with band energies (8 atoms, 32 k-points, bands at 24 k-points): 9 s on 4 vCPUs (Intel Xeon).", "Our DFT code, r²SCAN+rVV10+SOC single point with band energies, 2 runs (8 atoms, 32 k-points): 7 s (bands at 11 k-points) and 10 s (with a search for the band edges over many further k-points) on 16 vCPUs (Intel Xeon).", "Together these used 11 vCPU-minutes."]}}